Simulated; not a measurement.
{"formula": "BeH2", "space_group": "Ibam", "property": "relaxed structure and ground state", "method": {"name": "HSEsol", "program": "dft", "in_general": "The crystal is relaxed with density functional theory in a plane-wave PAW code, using HSEsol, a hybrid of PBEsol with a quarter of exact exchange at short range, with spin. DFT starts from a learned potential's guess (PET-MAD or PET-OMat) where that lies near the starting structure, and from the starting structure too where the guess goes far. A few collinear magnetic orders are tried wherever a moment survives, and the relaxation keeps the starting symmetry unless such an order lowers it. All this is at 0 K, for perfectly ordered crystals, without zero-point energy, spin–orbit coupling, a Hubbard U or long-range dispersion forces. Here r²SCAN relaxes each crystal first and searches its magnetic orders. HSEsol then relaxes it again on a coarser k-mesh, and its energy is corrected to the usual mesh by the change that r²SCAN shows between the two. In HSE06, where we tested it, that leaves an error of about 2 meV per atom in an insulator, and up to 20 in a metal. Where both functionals give a crystal no moments and a gap of over 0.15 eV, and r²SCAN shows that the coarser mesh displaces its structure, that is corrected in the same way.", "caveats": ["HSEsol keeps HSE06's screening length, which HSE06's authors chose partly by its agreement with 13 solids' measured band gaps, and this crystal may have been among them."]}, "values": {"volume_Å3_per_atom": 7.4, "density_g_per_cm3": 0.82, "formation_energy_eV_per_atom": -0.095, "band_gap_eV": 6.28, "least_direct_gap_eV": 6.29, "magnetic_order": "none"}, "structure": {"cell": {"a": 4.016, "b": 8.79, "c": 7.55}, "sites": [["Be", "4a", 0, 0, 0.25], ["Be", "8j", 0.1199, 0.1682, 0], ["H", "8j", 0.235, 0.8169, 0], ["H", "16k", 0.2354, 0.089, 0.1531]], "relaxed_in": "HSEsol", "starting_structure": "a measured one from the Crystallography Open Database", "before_relaxation": {"space_group": "Ibam", "cell": {"a": 4.16, "b": 9.082, "c": 7.707}, "sites": [["Be", "4a", 0, 0, 0.25], ["Be", "8j", 0.1253, 0.1699, 0], ["H", "8j", 0.2177, 0.8055, 0], ["H", "16k", 0.1949, 0.0895, 0.1515]]}}, "measured": ["Measured at an unlisted temperature: a = 4.160 Å, b = 9.082 Å and c = 7.707 Å (Smith et al., Solid State Communications 67, 491, 1988; COD 1540992). The relaxed volume is 8.5% smaller. In the measured cell, the relaxed fractional coordinates put every atom but H within 0.03 Å of its measured place, and every H within 0.17 Å. A measured place of H is often rough, above all where it was found with X-rays, which hardly see H and put it too near the atom that it is bonded to."], "notes_on_the_results": {"notes": ["Relaxed BeH₂: space group Ibam, 18 atoms in the primitive cell, 7.40 Å³ per atom, 0.82 g/cm³", "Neighbours: Be1 has 4 H at 1.43 Å [BeH₄ tetrahedron, angles 97 to 118°]. Be2 has 4 H at 1.43 Å [BeH₄ tetrahedron]. H1 has 2 Be at 1.43 Å (119° apart). H2 has 2 Be at 1.43 Å (118° apart). The shortest Be–Be distance is 2.45 Å.", "Formation energy: −0.095 eV per atom, from hcp Be (space group P6_3/mmc) and H₂ molecules.", "Magnetism: no moments.", "r²SCAN had relaxed the crystal to 7.79 Å³ per atom.", "Band gap (HSEsol): 6.28 eV, indirect, from a point near k = (0, 0.57, 0.09) to the zone-boundary point k = (0, 1, 0). The least direct gap is 6.29 eV, at the zone-boundary point k = (0, 1, 0). On this structure r²SCAN's gap is 5.77 eV, and direct. Here k is in the reciprocal axes of the conventional cell."]}, "run_times": {"this_calculation": ["r²SCAN single point, 4 runs (18 atoms): from 4 s (24 k-points) to 11 s (320 k-points) on 4 vCPUs (Intel Xeon), summing to 36 s.", "r²SCAN relaxation (18 atoms, 81 k-points, 6 steps): 8 s on 4 vCPUs (Intel Xeon).", "HSEsol relaxation (18 atoms, 24 k-points, 5 steps): 31 s on 16 vCPUs (AMD EPYC).", "r²SCAN single point with band energies, 3 runs (18 atoms, 81 k-points): from 4 s (bands at 76 k-points) to 4 s (bands at 11 k-points) on 4 vCPUs (AMD EPYC), summing to 12 s.", "HSEsol single point with band energies (18 atoms, 45 k-points, bands at 4 k-points): 28 s on 16 vCPUs (Intel Xeon).", "Together these used 19 vCPU-minutes."]}}